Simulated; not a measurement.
{"formula": "RbTlPbF6", "space_group": "P312", "property": "relaxed structure and formation energy", "method": {"name": "r²SCAN", "program": "dft", "known_error": "On oxides and halides in our tests, it missed measured formation enthalpies by 0.07 eV per atom and volumes by 1% on average. Its competing phases and elements may have used any of our builds. Put on one zero, their energies agreed within 0.13 meV per atom in nine of ten, but about one magnetic run in fifty ended in another state."}, "notes": ["A learned potential took the relaxation's first steps, and DFT finished it. No distortion of lower symmetry was looked for, except any that an order of spins or orbitals brings, so the crystal may be unstable against one.", "The values with spin–orbit coupling rest on a further run, with no atom moved. All the others leave it out. In our tests on four compounds of Pb, formation energies lay 0.12 eV per atom below measured enthalpies on average without the coupling, and 0.03 below with it.", "The hull is built from a list of measured and predicted phases of these elements, in the same method. Most of those were relaxed by a learned potential and then loosely by DFT, which in a few left the potential's cell as it was.", "Without spin–orbit coupling, which lowers free atoms of Tl, Pb, Bi and Po, the cohesive energy is too high.", "The formation energy is relative to bcc Rb, hcp Tl, fcc Pb and F₂ molecules.", "Our list of phases has no other structure of this formula, so none was compared.", "The gap of a halide in r²SCAN is typically 25 to 35% too narrow, by our tests."], "values": {"formation_energy_eV_per_atom": -2.394, "energy_above_hull_meV_per_atom": 69, "cohesive_energy_eV_per_atom": 3.61, "band_gap_eV": 3.63, "gap_is_direct": false, "least_direct_gap_eV": 3.65, "density_g_per_cm3": 5.32, "volume_Å3_per_atom": 21.18, "magnetic_order": "none", "formation_energy_with_spin_orbit_eV_per_atom": -2.338, "band_gap_with_spin_orbit_eV": 3.57, "least_direct_gap_with_spin_orbit_eV": 3.57, "dimensions_of_bonding": 3, "is_polar": false, "nearest_neighbours_Å": {"Tl–F": 2.18, "Pb–F": 2.45, "Rb–F": 2.84}, "neighbours": {"Rb": "6 F at 2.84 Å [RbF₆ octahedron, angles 83 to 93°]", "Tl": "6 F at 2.18 Å [TlF₆ octahedron, angles 81 to 95°]", "Pb": "6 F at 2.45 Å [PbF₆ octahedron, angles 71 to 99°]", "F": "1 Tl at 2.18 Å, 1 Pb at 2.45 Å (Tl–F–Pb 104°) and 1 Rb at 2.84 Å"}, "shortest_distances_of_other_pairs_Å": {"Tl–Pb": 3.66}, "lowest_mixture_of_other_formulas": [{"formula": "TlPb2F7", "space_group": "P2_1/c", "share_of_atoms": 0.556, "formation_energy_eV_per_atom": -2.376, "structure_is_by_analogy": true}, {"formula": "Rb2TlF5", "space_group": "Pnma", "share_of_atoms": 0.444, "formation_energy_eV_per_atom": -2.572, "structure_is_from": "Alexandria"}], "energy_above_that_mixture_meV_per_atom": 69}, "structure": {"cell": {"a": 6.343, "c": 5.472}, "sites": [["Rb", "1a", 0, 0, 0], ["Tl", "1d", "1/3", "2/3", 0.5], ["Pb", "1f", "2/3", "1/3", 0.5], ["F", "6l", 0.0304, 0.3872, 0.2885]], "relaxed_in": "r²SCAN", "before_relaxation": {"source": "a calculated one from the Alexandria database", "space_group": "P312", "cell": {"a": 6.426, "c": 5.506}, "sites": [["Rb", "1a", 0, 0, 0], ["Tl", "1d", "1/3", "2/3", 0.5], ["Pb", "1f", "2/3", "1/3", 0.5], ["F", "6l", 0.0285, 0.3863, 0.288]]}}, "notes_on_the_results": {"notes": ["Through its 6 F, Tl shares edges with 3 Pb. Through its 6 F, Pb shares edges with 3 Tl. That count leaves out Rb.", "No moments survive from a start with parallel spins.", "The band gap is indirect, from a point near k = (0.67, −0.33, 0.22) to M. The least direct gap lies at a point near k = (0.67, −0.33, 0.07). Here k is in the reciprocal axes of the conventional cell."]}, "run_times": {"relaxation_and_ground_state": ["The learned potential PET-MAD, first guess at the structure, which DFT may not use (9 atoms): 10 s on 4 vCPUs (AMD EPYC).", "r²SCAN single point, 3 runs (9 atoms): from 7 s (36 k-points) to 18 s (252 k-points) on 4 vCPUs (Intel Xeon), summing to 41 s.", "r²SCAN relaxation (9 atoms, 80 k-points, 4 steps): 17 s on 4 vCPUs (Intel Xeon).", "r²SCAN single point with band energies, 3 runs (9 atoms, 80 k-points): from 11 s (bands at 6 k-points) to 20 s (bands at 56 k-points) on 4 vCPUs (Intel Xeon), summing to 48 s.", "r²SCAN+SOC single point with band energies (9 atoms, 36 k-points, bands at 11 k-points): 22 s on 4 vCPUs (Intel Xeon).", "Together these used 9.2 vCPU-minutes."]}}